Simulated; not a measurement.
{"formula": "MgFeGe", "space_group": "P4/nmm", "property": "optical response and colour of a metal", "method": {"name": "r²SCAN", "program": "dft", "known_error": "In our tests on 21 metals, its reflectance near 633 nm missed the measured one by 4 percentage points in the median, but by 19 to 28 in copper, TiN and AuAl₂, and in an earlier test by 38 in VN."}, "notes": ["The spectrum is that of independent particles, without local fields or spin–orbit coupling. The free electrons' damping isn't calculated, but taken as 0.1 eV. The transitions between bands are smeared by 0.1 eV, and their lifetimes, which would smooth peaks and dips, are left out.", "A reflectance is a flat surface's at normal incidence, and the colour is that of its mirror reflection in daylight. They and ε are means over polarisations. The film is free-standing and has that mean ε, and the sunlight is AM1.5G. The sphere is far smaller than the wavelength, and a value for a range is a mean over photon energy. The dip is the lowest clear local minimum from 390 to 750 nm, and its place is only rough.", "These are the figures of the magnetic order that is given, and can change much with that order. The plasma energy and colour can be far off if the moments are false.", "The lowest plasmon is taken as the first energy at which ε₁ rises through zero with an ε₂ under 2, or under 5 if that zero is sharp. The strongest peak of energy loss can lie far higher. Over 8 eV ε₁ often grazes zero, so the plasmon can be many eV wide, and another zero could have counted. Its energy hasn't been tested against measurement.", "The remaining notes are on the crystal's structure and ground state.", "r²SCAN puts the magnetic metals Cr, Fe and Co too low in energy beside many of their compounds, so one that has been made can seem unstable, most of all where that element is among its competing phases.", "r²SCAN can give a metal moments that are too large, or that the real one lacks, and can choose the wrong order."], "values": {"unscreened_plasma_energy_of_free_electrons_eV": 4.71, "least_unscreened_plasma_energy_over_polarisations_eV": 3.88, "polarisation_of_plasmon_and_onset": "across c", "lowest_plasmon_eV": 16.51, "interband_onset_eV": null, "reflectance_percent": {"450 nm": 40, "550 nm": 40, "633 nm": 45, "650 nm": 48}, "permittivity_at_633_nm": {"ε1": -0.68, "ε2": 11}, "dip_in_reflectance": {"wavelength_nm": 450, "reflectance_percent": 40}, "interband_ε2": {"0.5 eV": 27, "0.75 eV": 20, "1 eV": 20, "1.25 eV": 24, "1.5 eV": 20, "2 eV": 11, "3 eV": 13, "5 eV": 8.3}, "plasmonic_quality_−ε1/ε2_at_633_nm": 0.06, "colour_CIELAB": {"L*": 70, "a*": 3, "b*": 1, "C*": 3}, "sunlight_absorbed_by_an_opaque_piece_percent": 47, "daylight_through_a_10_nm_film_percent": 37, "width_of_hyperbolic_range_eV": 0.0, "absorption_of_a_small_sphere_in_water_um2_per_um3": {"400 to 700 nm": 17, "700 to 1350 nm": 6.8}, "mean_interband_ε2_from_800_to_2500_nm": 22}, "structure": {"origin_choice": 2, "cell": {"a": 3.816, "c": 6.598}, "sites": [["Mg", "2c", 0.25, 0.25, 0.3361], ["Fe", "2a", 0.75, 0.25, 0], ["Ge", "2c", 0.25, 0.25, 0.753]], "relaxed_in": "r²SCAN", "starting_structure": "a calculated one, made by putting other elements into a structure from the Materials Project or the Crystallography Open Database and relaxing it with the learned potential PET-OMat"}, "ground_state": {"method": "r²SCAN", "program": "dft", "energy_above_hull_meV_per_atom": 43, "magnetic_order": "ferromagnetic"}, "notes_on_the_results": {"notes": ["The free electrons' plasma energy is 4.71 eV (5.1 across c and 3.9 along c). The plasmon is given for light polarised across c, where the crystal conducts best. That polarisation's ε₁ first rises through zero at 2.02 eV, but with an ε₂ of 12 that is too damped to count as a plasmon. The lowest zero that is sharp, or has little loss, is the plasmon at 16.51 eV.", "Up to 8 eV, the mean ε₂ of the transitions between bands has local peaks of 23 at 1.2 eV and 14 at 3.5 eV. For light polarised across c, the ε₂ of the transitions between bands is already over 1 at 0.3 eV, the lowest energy that is looked at, so no onset is given. A clear window, in which it stays under 1 just above the plasmon, is looked for only where the plasmon lies under 5 eV.", "At 633 nm, depending on the polarisation, it reflects 47% across c and 43% along c, a contrast of 4 points.", "The absorption of a small sphere of it in water has no strong, clear peak between 0.5 and 5 eV, but rises to 57 μm² per μm³ by 5 eV. The sphere's plasmon needs ε₁ near −3.5 and a small ε₂.", "From 3.46 eV to 4.13 eV, ε₁ is negative for one polarisation and positive for another, and that is the widest of several such stretches. But to count as hyperbolic it has to be larger in size than ε₂ in both, and no such range is 0.05 eV wide. Within that stretch it comes nearest at 4.04 eV, where ε is −1.8 + 12i across c and 2.9 + 18i along c."]}, "run_times": {"this_property": ["r²SCAN single point with independent-particle optics (6 atoms, 1,024 k-points, 84 bands, k·p interpolation between the k-points, spin-polarised): 1.7 min on 4 vCPUs (AMD EPYC)."]}}